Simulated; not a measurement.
{"formula": "Rb3La2CeTe6", "space_group": "C2/m", "property": "magnetic ordering temperature, exchange couplings and magnons", "method": {"name": "r²SCAN+rVV10 fit to collinear orders' energies, with a classical Monte Carlo", "program": "The DFT code and UppASD 6.0.2", "known_error": "Our tests had too few crystals with such spins to give its error."}, "notes": ["These values belong to the calculated collinear order, which may well not be the real one, and another order would have others.", "The couplings are from the energies of collinear orders, with the relaxed crystal held. 10 runs were made, in cells of up to 24 atoms. The k-meshes have 12 points.", "The Curie–Weiss temperature is much rougher than an ordering temperature, and can have the wrong sign where couplings compete.", "With the same couplings, quantum spins S would have mean-field and Curie–Weiss temperatures (S + 1)/S times as large as these classical ones.", "The remaining notes are on the crystal's structure and ground state.", "r²SCAN leaves the 4f electron of trivalent Ce at the Fermi level, which can make an insulator a metal. A partly filled 4f shell has several states in r²SCAN, and a calculation can end in one that is up to 0.1 eV per atom above the lowest.", "r²SCAN+rVV10 can choose the wrong magnetic order, or give one to a crystal that really has none."], "caution": "Some of these results are doubtful; see the notes after them.", "structure": {"cell": {"a": 8.138, "b": 14.096, "c": 8.84, "beta": 107.87}, "sites": [["Rb", "2a", 0, 0, 0], ["Rb", "4g", 0, 0.3328, 0], ["La", "4h", 0, 0.1666, 0.5], ["Ce", "2d", 0, 0.5, 0.5], ["Te", "4i", 0.2388, 0, 0.7095], ["Te", "8j", 0.2353, 0.3345, 0.7093]], "relaxed_in": "r²SCAN+rVV10", "starting_structure": "a calculated one from the Alexandria database"}, "values": {"curie_temperature_K": null}, "ground_state": {"method": "r²SCAN+rVV10", "program": "dft", "energy_above_hull_meV_per_atom": 0, "magnetic_order": "ferromagnetic", "kind_of_order_is_decided_in_this_method": false}, "notes_on_the_results": {"notes": ["Those differ slightly, which adds to the error of any difference between the runs, and can by itself fail a check.", "The fit is too poor for any of the figures below to be given as a value. Such a misfit comes from couplings of more than two spins, from orbitals that are filled differently in different orders, or from longer couplings than could be fitted.", "They are fitted to E = −Σ J e·e over pairs of unit vectors, so a positive J favours parallel spins. There are 3 couplings, out to 8.8 Å, which take in those of longer bonds. Of the couplings, 1 is too small to tell from none, and taken as none. The fit misses the energies by 0.00 meV per spin, where those energies span 0.06 meV per spin. The spins are Ce 1.0 μB, by the orders' net moments. Spin–orbit coupling is left out, and the functional describes the f moments of Ce badly, so what follows may be far from the truth.", "The chief couplings in meV, each with the first atom's number of such neighbours: Ce–Ce +0.01 (6 at 8.14 Å).", "All of one atom's couplings add up to: Ce +0.07 meV.", "In the model this order is stable against every small turn, so no spiral, canting or other order lies lower.", "In a classical Monte Carlo (UppASD) it orders at 0.13 K, against 0.28 K in mean field. In one direction its order has next to no stiffness, since its layers or chains are hardly coupled or since couplings cancel, and a lone layer or chain of such spins never quite orders. So the Monte Carlo's figure is only an estimate: the temperature at which the order spreads across the finite sample that was simulated, or across one of its layers. Whether and where the real crystal orders would depend on its anisotropy and on quantum fluctuations, which are left out. The Curie–Weiss temperature is +0.28 K for these classical spins.", "Magnons, by UppASD's linear spin-wave theory without anisotropy: their band is 0.21 meV wide, and the long waves depend too much on distant couplings to be settled.", "The remaining notes are on the crystal's structure and ground state.", "The magnetic order is undecided, since the lowest states are too close to rank with confidence. The spins lie 8.1 Å or more apart and hardly couple, so they would be paramagnetic at all but the lowest temperatures.", "Beside the open 4f shell of trivalent Ce, the gap in r²SCAN+rVV10 usually opens at the 4f levels, and one of this size was typically a third of HSE06's in our tests."]}, "run_times": {"this_property": ["r²SCAN+rVV10 single point, 4 runs (24 atoms, 12 k-points, spin-polarised): 26 to 33 s each on 16 vCPUs (Intel Xeon), summing to 1.9 min.", "r²SCAN+rVV10 single point, 6 runs (24 atoms, 12 k-points, spin-polarised): 32 to 94 s each on 16 vCPUs, summing to 6.0 min.", "UppASD, classical Heisenberg Monte Carlo temperature scan with the model's ground state and spin waves (1 spin and 3 couplings per cell, supercells of some thousands of spins): 26 s on 16 vCPUs (Intel Xeon).", "Together these used 2.2 vCPU-hours."]}}